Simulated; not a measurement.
{"film": "amorphous In–Ga oxide (In:Ga = 3:1)", "defect": "one added H", "method": "Plane-wave PAW DFT in VASP 6.6.1, with the potentials In_d, Ga_d_GW, Zn, O and H, at 450 eV, in a periodic amorphous cell of about 72 metal atoms, made self-consistent at the one k-point (¼, ¼, ¼). Each run begins with a rough one in PBEsol, which in a charged cell gives a BRMIX warning, as it starts from neutral atoms. Every run is a single point at a structure that r²SCAN relaxed in our DFT code, in a cell that a learned potential had quenched. A defect's structure is a minimum from a search about one site. It needn't be the lowest there, nor its charge the stable one. The cell has one defect for about 100 O, and a uniform background cancels any charge. Its O are matched to the perfect film's by the least movement, which also names any vacant site, and a distance from the defect is from the nearest of that site and its H. r²SCAN and LAK are meta-GGAs, and HSE06 is a screened hybrid. A shift is a core electron's binding energy, as XPS sees it, less its element's mean in the perfect cell. An initial-state shift has no hole, and is that of the depth of r²SCAN's 1s level, for the metals too. A shift with the hole comes from the cost in total energy of taking an electron from one atom's O 1s, In 3d, Ga 2p or Zn 2p shell and out of the cell, while the valence electrons relax, without spin, and the atoms and the other core electrons are held. That cost less the 1s level's depth is set against its mean over eight O, or two atoms of that metal, drawn at random from the perfect cell, and the difference is added to the initial-state shift. A defect's cell is aligned with the perfect one on the levels of the half of the atoms that lie furthest from the defect. The atoms described are any hydroxyl's O, the nearest metal to any H on metal and, where electrons are trapped, the nearby metal or pair of metals whose spheres gain most s electrons in r²SCAN. Beside an H, those must also match the metals that hold the electrons in our DFT code. If that leaves no O or no metal, the most changed one is added, which is that within 4 Å whose 1s level the defect moves most, up or down. In, Ga and Zn count as bonded to O within 2.65, 2.35 and 2.5 Å, and to H within 2.45, 2.2 and 2.25, and H to O within 1.3.", "film's_making": "The film is modelled by 8 cubic, periodic and stoichiometric cells of 180 atoms, with no surface and no hydrogen of their own. A learned potential cooled each from a melt, at 10 K/ps from 1,900 to 700 K, at no pressure. r²SCAN relaxed the cells to zero pressure, though a cube keeps a shear stress of about 1 GPa, and aged them: it put a vacancy (neutral, and +2) or a proton at each O, or a hydride beside each metal atom, relaxed, undid that and relaxed again, and kept any form that was over 0.04 eV lower with no O–O or metal–metal bond. A wider search can still find lower ones. A sputtered or ALD film isn't made so, and its structure may differ.", "known_errors": "An initial-state shift can have the wrong sign beside a defect: in our first 450 or so defects, r²SCAN's hole added 0.4 to 1.0 eV at a hydroxyl, and took 0.3 to 1.0 eV from a metal with trapped electrons, 0.2 ± 0.1 from a hydride's metal and 0.1 ± 0.2 from an O beside a vacancy. Beside a charged defect that was alone, with no free carriers, the shifts would be roughly 0.2 eV higher for each positive charge and lower for each negative one, which can be 100% of them, and that isn't added. The few drawn atoms leave the zero of the shifts with a hole unsure by about 0.04 eV, or 8% of a shift of 0.5 eV. In five defects' cells, a cutoff of 600 eV or four k-points moved r²SCAN's shifts by at most 0.01 eV, or 2% of their mean size. Between gases, such shifts were within about 5% of those of PySCF with all electrons, though each metal had only two or three gases. No larger cell was tried, and no second code has repeated a film.", "lab_check": "Against hydroxyls' measured O 1s shifts in eight crystalline hydroxides and oxyhydroxides, r²SCAN's were 14% (0.16 eV) off on average, mostly too small, which passes our bar of 25%. LAK's and HSE06's were 12% off. In amorphous InGaZnO₄, ZnGa₂O₄ and ZnAl₂O₄, seven separations of O 1s from a metal's line, less the same in that metal's own oxide, were 92% (0.23 eV) off in r²SCAN, which misses that bar, though the sources themselves scatter by 0.1 to 0.3 eV. The shifts of metal–metal bonds in GaSe and InSe had the right sign and were 33% too small, but are too few for a test. No shift at a vacancy or a hydride was checked.", "series": "XPS shifts: added H atoms in amorphous In–Ga oxide (In:Ga = 3:1)", "cell": {"name": "cell 2, site 76", "atoms_with_no_defect": "In54 Ga18 O108", "side_Å": 13.36, "film's_density_g/cm³": 6.51}, "charge": "−1", "hydrogen_is": "a hydroxyl", "atoms_within_4_Å_of_the_defect_or_described_below,_by_their_numbers_in_this_cell,_xyz_in_Å": "H 180: 0.00 0.00 0.00; O 145: -0.82 0.54 0.01; O 152: 1.64 -0.66 0.48; In 43: 0.83 -0.22 2.51; In 42: -1.76 0.51 -1.97; In 1: -2.50 -0.45 0.90; O 147: -0.98 -1.32 2.22; Ga 56: 2.57 0.99 0.44; O 96: 1.49 1.67 1.79; O 163: 0.05 1.29 -2.69; O 76: 2.33 1.57 -1.25; In 44: -0.82 2.75 1.50; O 99: -2.90 -1.06 -1.06; Ga 64: 1.80 0.39 -2.72; Ga 71: 2.69 -1.87 -0.40; O 148: -0.20 3.50 -0.30; O 160: -0.93 -3.42 0.05; O 127: 2.58 -1.23 -2.17; Ga 66: -0.71 -3.11 1.80; Ga 55: 0.08 3.05 -2.08; O 113: -0.33 -2.66 -2.63; O 166: -2.92 2.09 -1.40; Ga 61: -1.50 1.56 3.65", "about_this_form": ["Its H is bonded as at charge +1, and metals nearby trap the two further electrons. Except in Ga-rich films with no In, such forms nearly always lie over their site's form at +1 in HSE06, even with the Fermi level at the conduction edge.", "The film doesn't go back once this defect is undone, so its changes include a lasting rearrangement."], "atoms": [{"line": "O 1s of atom 145", "is": "a hydroxyl's O", "neighbours_(and_how_many_O_each_metal_has)": "In at 2.15 Å (5 O), In at 2.19 Å (5 O); H at 0.982 Å", "from_the_defect_Å": 0.98, "in_the_perfect_film": "Ga at 1.91 Å (4 O), In at 2.03 Å (6 O), In at 2.11 Å (5 O), In at 2.34 Å (6 O)", "moved_from_there_Å": 2.22, "initial-state_shift_in_r²SCAN_eV": 0.74, "of_which_the_change_from_the_perfect_film_eV": 0.28, "shift_with_the_hole_eV": {"r²SCAN": 1.32, "LAK": 1.44, "HSE06": 1.32}}, {"line": "In 3d of atom 44", "is": "a metal with a share of the trapped electrons", "neighbours": "O at 2.05, 2.19, 2.28 and 2.57 Å; nearest metal Ga at 2.56 Å", "from_the_defect_Å": 3.24, "in_the_perfect_film": "O at 2.03, 2.07, 2.09, 2.10, 2.55 and 2.56 Å; nearest metal Ga at 3.09 Å", "moved_from_there_Å": 0.33, "s_electrons_gained_in_r²SCAN": 0.15, "initial-state_shift_in_r²SCAN_eV": 0.14, "of_which_the_change_from_the_perfect_film_eV": 0.05, "shift_with_the_hole_eV": {"r²SCAN": -0.32, "LAK": -0.33, "HSE06": -0.37}}, {"line": "Ga 2p of atom 61", "is": "a metal with a share of the trapped electrons", "neighbours": "O at 1.85, 1.88 and 1.93 Å; nearest metal In at 2.56 Å", "from_the_defect_Å": 4.25, "in_the_perfect_film": "O at 1.81, 1.84, 1.86 and 1.91 Å; nearest metal Ga at 3.04 Å", "moved_from_there_Å": 0.48, "s_electrons_gained_in_r²SCAN": 0.07, "initial-state_shift_in_r²SCAN_eV": 0.29, "of_which_the_change_from_the_perfect_film_eV": -0.1, "shift_with_the_hole_eV": {"r²SCAN": -0.18, "LAK": -0.21, "HSE06": -0.19}}], "other_atoms_within_4_Å": {"columns": "the atom (and its neighbours), its distance from the defect in Å, its initial-state shift in r²SCAN, and the change in that from the perfect film, in eV", "rows": ["O 152 (InGa2) 1.83 0.54 0.41", "In 43 (5 O, was 6 O) 2.65 0.29 0.26", "In 42 (5 O) 2.69 -0.07 0.12", "In 1 (5 O) 2.70 0.06 0.45", "O 147 (In3Ga) 2.76 0.75 0.43", "Ga 56 (4 O) 2.79 -0.14 0.23", "O 96 (In3Ga) 2.87 0.34 0.11", "O 163 (InGa2, was In2Ga2) 2.98 0.40 -0.06", "O 76 (InGa2) 3.07 0.07 0.06", "O 99 (In3) 3.27 -0.03 0.26", "Ga 64 (5 O) 3.28 0.03 0.06", "Ga 71 (4 O) 3.30 0.25 0.17", "O 148 (In3Ga, was In2Ga) 3.52 -0.25 0.02", "O 160 (In2Ga) 3.54 0.14 0.10", "O 127 (Ga3) 3.58 0.50 0.19", "Ga 66 (4 O) 3.66 0.21 0.16", "Ga 55 (4 O) 3.69 -0.18 0.04", "O 113 (In2Ga) 3.75 -0.48 0.42", "O 166 (In3) 3.86 -0.17 0.06"]}, "initial-state_shifts_in_r²SCAN_of_the_cell's_107_O_other_than_a_hydroxyl's": {"mean_change_from_the_perfect_film_of_the_11_within_4_Å_eV": 0.18, "greatest_eV": {"here": 0.86, "at_the_same_sites_in_the_perfect_film": 0.83}, "number_over_+0.8_eV": {"here": 1, "at_the_same_sites_in_the_perfect_film": 1}}, "rough_addition_to_the_shifts_beside_the_defect_if_it_were_alone,_with_no_background_or_free_carriers,_as_a_point_charge_in_the_film's_calculated_static_permittivity_eV": -0.17, "mean_seconds_for_one_hole_on_16_vCPUs,_with_the_last_two_starting_from_r²SCAN's_orbitals": {"the start in PBEsol": 262, "r²SCAN": 405, "LAK": 671, "HSE06": 2449}, "run_times": ["r²SCAN ground state, with core levels and field gradients, in VASP, 2 runs (180 to 181 atoms): 739 to 904 s each on 16 vCPUs (AMD EPYC).", "single points with a core hole in r²SCAN, then LAK, then HSE06, in VASP, 3 runs (181 atoms): 3,108 to 4,352 s each on 16 vCPUs (AMD EPYC, Intel Xeon).", "LAK ground state, with core levels and field gradients, in VASP (181 atoms): 1,041 s on 16 vCPUs (Intel Xeon).", "HSE06 ground state, with core levels and field gradients, in VASP (181 atoms): 2,707 s on 16 vCPUs (Intel Xeon)."]}